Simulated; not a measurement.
{"formula": "SrAg2GeSe2S2", "space_group": "C2", "property": "effective masses", "method": {"name": "r²SCAN without spin–orbit coupling or phonons, as the bare bands' conductivity masses, averaged over each edge's carriers at 300 K", "program": "The DFT code and BoltzTraP2 26.3.1"}, "notes": ["A carrier's mass is the harmonic mean over directions.", "The distance to the next band is the least at one k-point, among the states within 0.1 eV of the edge.", "Coordinates of k are in the reciprocal axes of the conventional cell.", "The remaining notes are on the crystal's structure and ground state.", "r²SCAN puts Cu's and Ag's filled d levels too high, so such a compound's gap is typically 0.6 to 1.1 eV too narrow, and can close."], "caution": "Some of these results are doubtful; see the notes after them.", "values": {"electron_mass_mₑ": 0.27, "electron_masses_by_direction_mₑ": {"along b": 0.19, "at 4° from c": 0.28, "at 4° from the normal to the bc plane": 0.42}, "electron_density_of_states_mass_mₑ": 0.28, "effective_density_of_conduction_states_at_300_K_per_cm3": 3.8e+18, "conduction_bottom_at": "Γ", "distance_to_the_next_conduction_band_eV": 1.52, "hole_mass_mₑ": 0.41, "hole_masses_by_direction_mₑ": {"at 10° from the normal to the bc plane": 0.84, "across that direction": 0.33}, "hole_density_of_states_mass_mₑ": 0.44, "effective_density_of_valence_states_at_300_K_per_cm3": 7.3e+18, "valence_top_at": "zone-boundary point k = (1, 0, 0)", "distance_to_the_next_valence_band_eV": 1.7}, "structure": {"cell": {"a": 10.481, "b": 6.945, "c": 7.131, "beta": 131.74}, "sites": [["Ag", "4c", 0.1929, 0, 0.6766], ["Sr", "2a", 0, 1.0054, 0], ["Ge", "2b", 0, 0.4947, 0.5], ["Se", "4c", 0.1655, 0.6952, 0.8589], ["S", "4c", 0.1682, 0.3133, 0.4857]], "relaxed_in": "r²SCAN", "starting_structure": "a calculated one from the Open Quantum Materials Database"}, "ground_state": {"method": "r²SCAN", "program": "dft", "energy_above_hull_meV_per_atom": 7, "magnetic_order": "none"}, "notes_on_the_results": {"notes": ["The gap of these bands, 0.60 eV, is well under HSE06's with spin–orbit coupling, 1.10, so a light band's mass is probably too light."], "on_the_method": {"known_error": "These bands' gap is far from HSE06's, which our tests don't cover, and a light band's mass can then be off by a factor of two or more."}}, "run_times": {"this_property": ["r²SCAN single point with band energies (8 atoms, 5×5×5 k-mesh, bands at 88 k-points): 38 s on 4 vCPUs (AMD EPYC).", "r²SCAN single point with band energies, 4 runs (8 atoms, 5×5×5 k-mesh): from 14 s (bands at 186 k-points) to 20 s (bands at 320 k-points) on 16 vCPUs (AMD EPYC), summing to 65 s.", "BoltzTraP2, band interpolation and Boltzmann transport (8 atoms, 2 bands, 502 irreducible k-points): 5 s on 4 vCPUs (AMD EPYC).", "Together these used 20 vCPU-minutes."]}}